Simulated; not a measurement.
{"formula": "AgSc5Te8", "space_group": "F-43m", "property": "band gap under pressure", "method": {"name": "r²SCAN+rVV10, from cells of slightly less and more volume with the shape and atoms relaxed, at 0 K", "program": "dft", "known_error": "In our tests of r²SCAN on nine mostly stiff crystals without moments, the gap's dE/d ln V was on average 1.0 eV from the measured one and its dE/dP 7 meV per GPa, though a soft crystal's error per GPa can be many times that."}, "notes": ["The slopes leave out spin–orbit coupling, which can change them.", "The remaining notes are on the crystal's structure and ground state.", "r²SCAN+rVV10 puts Cu's and Ag's filled d levels too high, so such a compound's gap is typically 0.6 to 1.1 eV too narrow, and can close.", "With spin–orbit coupling a gap in r²SCAN+rVV10 is usually too narrow, so it needn't be nearer the real one than the gap without."], "structure": {"cell": {"a": 12.068}, "sites": [["Ag", "4a", 0, 0, 0], ["Sc", "4c", 0.25, 0.25, 0.25], ["Sc", "16e", 0.6305, 0.6305, 0.6305], ["Te", "16e", 0.3831, 0.3831, 0.3831], ["Te", "16e", 0.8686, 0.8686, 0.8686]], "relaxed_in": "r²SCAN+rVV10", "starting_structure": "a calculated one from the Alexandria database"}, "values": {"gap_slope_with_pressure_meV_per_GPa": -33.8, "gap_slope_with_log_volume_eV": 1.75, "least_direct_gap_slope_with_log_volume_eV": 1.75, "hydrostatic_bulk_modulus_GPa": 51.7}, "ground_state": {"method": "r²SCAN+rVV10", "program": "dft", "energy_above_hull_meV_per_atom": 65, "band_gap_eV": 0.98, "band_gap_with_spin_orbit_eV": 0.77, "magnetic_order": "none"}, "notes_on_the_results": {"notes": ["With 2% less and more volume (steps of 0.02 in ln V), and the shape and atoms relaxed, the pressure changes by +1.08 and −0.99 GPa, which is a bulk modulus of 51.7 GPa.", "The r²SCAN+rVV10 gap changes by −36 meV when squeezed and by +33 meV when stretched, so dE/d ln V is 1.75 eV and dE/dP is −33.8 meV per GPa.", "The gap stays direct, so the least direct gap has nearly the same slope."]}, "run_times": {"this_property": ["r²SCAN+rVV10 relaxation in a fixed cell, 3 runs (14 atoms, 5×5×5 k-mesh): from 9 s (1 step) to 18 s (4 steps) on 16 vCPUs (AMD EPYC), summing to 42 s.", "r²SCAN+rVV10 single point with band energies, 3 runs (14 atoms, bands at 8 k-points): from 14 s to 21 s (both of those: 4×4×4 k-mesh) on 4 vCPUs (AMD EPYC), summing to 55 s.", "Together these used 15 vCPU-minutes."]}}